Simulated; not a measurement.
{"formula": "Ba2SrTeO6", "space_group": "R-3", "property": "point defect", "of": {"defect": "O vacancy"}, "method": {"name": "DD-RSH-CAM supercell at one k-point, with the atoms held where r²SCAN left them after a search in PBEsol, and corrected for its size", "program": "VASP 6.6.1, with our DFT code for the band gap and the permittivities, and pydefect 0.10.1 for the correction", "known_error": "Seven anion vacancies' levels were 0.2 eV from measured ones on average."}, "notes": ["Charges from +2 to 0 were calculated, in a supercell of 60 atoms whose images lie 10.4 Å apart. There, at one mean-value k-point, away from Γ, VASP relaxed six defect structures with PBEsol, and then, with r²SCAN, the best at each charge that the defect held. A relaxation stops, often at its first step in the second functional, once it is predicted to gain under 4 meV more in the first or 8 meV in the second, and that gain is counted. One that runs out of steps may have up to 50 meV left. The size correction (after Kumagai and Oba) uses a static permittivity of 15.0 to 19.5 by axis.", "VASP then ran DD-RSH-CAM on three of the defect's structures and on the perfect cell, with the atoms held. Those are the states that were stable in r²SCAN or might become so, and the hybrid hasn't tested any other charge. The valence-band top is the perfect cell's highest level, moved by r²SCAN's step from its k-point to the true top, and the gap of 7.0 eV is DD-RSH-CAM's by our DFT code. These values leave out spin–orbit coupling, which hardly changes the ground state's gap. DD-RSH-CAM's share of exact exchange falls from 100% at short range to 28% at long range, which is the inverse of the crystal's electronic permittivity, and is half way between at 0.3 Å.", "In our tests on nine oxides of Zn, Cd or main-group metals, DD-RSH-CAM's gap was always wider than the measured one, by 0.7 eV on average. So this gap may be too wide, and levels may lie nearer one edge or both than is given.", "The remaining notes are on the crystal's structure and ground state.", "The gap in r²SCAN is typically 20 to 30% too narrow, by our tests."], "caution": "Some of these results are doubtful; see the notes after them.", "structure": {"cell": {"a": 6.113, "c": 14.745}, "sites": [["Ba", "6c", 0, 0, 0.2516], ["Sr", "3a", 0, 0, 0], ["Te", "3b", 0, 0, 0.5], ["O", "18f", 0.0399, 0.4721, 0.2422]], "relaxed_in": "r²SCAN", "starting_structure": "a calculated one from the Materials Project"}, "values": {"host_band_gap_eV": 7.0, "stable_charges": [2, 0], "further_charges_may_be_stable": true, "transition_levels": [{"charges": "+2/0", "above_valence_band_eV": 3.78, "below_conduction_band_eV": 3.22}]}, "ground_state": {"method": "r²SCAN", "program": "our DFT code", "energy_above_hull_meV_per_atom": 0, "magnetic_order": "none"}, "notes_on_the_results": {"notes": ["As the Fermi level rises through the gap, the defect's charge goes from +2 to 0. (+2/0) lies 3.78 eV above the valence-band top and 3.22 eV below the conduction-band bottom. It takes more than one electron at once, but there the charge +1 lies 0.05 eV higher, so near that a negative U isn't shown. No negative state was found to be stable in the gap.", "Counting from the valence-band top, the study from r²SCAN's energies, in HSE06's gap of 5.3 eV, has (+2/0) at 2.54 eV. That puts (+2/0) 2.74 eV below HSE06's conduction-band bottom.", "At a charge of +2, its nearest Te (at first 1.93 Å away) moves about 0.05 Å outwards. At a charge of 0, its nearest Te (at first 1.93 Å away) moves about 0.2 Å inwards.", "At a charge of 0, DD-RSH-CAM leaves a force of 1.6 eV/Å, net of any in the perfect cell, on an atom, so that state might gain up to some tenths of an eV by relaxing.", "No run was made at a negative charge, since the search stops where PBEsol shows no level of the defect's own for more electrons, so such a state isn't ruled out."]}, "run_times": {"this_property": ["Our DFT code, r²SCAN DFPT permittivity and Born charges with their ground state (10 atoms, 4×4×4 k-mesh, further k-points of its own for the field's response): 9 s on 16 vCPUs (AMD EPYC).", "Our DFT code, RPA@r²SCAN dielectric matrix at one q-point with its ground state (10 atoms, 4 k-points, 664 empty bands, 150 eV screening cutoff): 9 s on 16 vCPUs (AMD EPYC).", "Our DFT code, DD-RSH-CAM single point (10 atoms, 3×3×3 k-mesh): 19 s on 16 vCPUs (AMD EPYC).", "Our DFT code, DD-RSH-CAM's screened stand-in single point with band energies (10 atoms, 3×3×3 k-mesh, bands at 4 k-points): 34 s on 16 vCPUs (AMD EPYC).", "Our DFT code, r²SCAN single point (10 atoms, 4×4×4 k-mesh): 6 s on 4 vCPUs (AMD EPYC).", "Our DFT code, HSE06 single point with band energies (10 atoms, 3×3×3 k-mesh, bands at 4 k-points): 30 s on 16 vCPUs (AMD EPYC).", "Our DFT code, r²SCAN single point with band energies (10 atoms, 5×5×5 k-mesh, bands at 4 k-points): 7 s on 4 vCPUs (AMD EPYC).", "Our DFT code, r²SCAN DFPT Γ-point phonons, permittivity and Born charges with their ground state (10 atoms, 4×4×4 k-mesh, further k-points of its own for the field's response): 24 s on 16 vCPUs (AMD EPYC).", "pydefect, finite-size charge corrections, 8 runs: 2 to 3 s each on 4 vCPUs (AMD EPYC), summing to 22 s.", "Its runs, timed or not, include those on the perfect crystal, and the semilocal search for the defect's structures."]}}